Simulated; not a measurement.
{"formula": "PuCl4", "space_group": "P2/c", "property": "relaxed structure and formation energy", "method": {"name": "r²SCAN+rVV10", "program": "dft", "known_error": "On compounds of Pa to Cm in our tests, with or without rVV10, it missed over 50 measured formation enthalpies by 0.07 to 0.08 eV per atom and 147 volumes by 2.2% on average."}, "notes": ["A learned potential took the relaxation's first steps, and DFT finished it. No distortion of lower symmetry was looked for, except any that an order of spins or orbitals brings, so the crystal may be unstable against one.", "The values with spin–orbit coupling rest on a further run, with no atom moved and the spins started along c. All the others leave it out. With Pa to Cm we haven't tested the coupling's effect on the formation energy against measurement, and it can differ much between functionals and between programs.", "The hull is built from a list of measured and predicted phases of these elements, in the same method. Most of those were relaxed by a learned potential and then loosely by DFT, which in a few left the potential's cell as it was.", "In our tests the cohesive energies of Th to Cm missed by up to 1 eV per atom.", "The density takes Pu's mass number as 244.", "A label such as Cl1 counts that element's sites, in the structure's order.", "A partly filled 5f shell has several states in r²SCAN, and a calculation can end in one that is up to 0.1 eV per atom above the lowest, with another gap and another ranking of the magnetic orders.", "The moments on plutonium are the spins alone, without the orbital moment, which opposes the spin and is usually as large or larger. The real moments on plutonium, and their order, may be quite different, or they may vanish.", "Plutonium has no stable isotope, so this crystal is radioactive.", "r²SCAN+rVV10 can choose the wrong magnetic order, or give one to a crystal that really has none."], "caution": "Some of these results are doubtful; see the notes after them.", "structure": {"cell": {"a": 6.444, "b": 7.232, "c": 6.941, "beta": 112.61}, "sites": [["Pu", "2e", 0, 0.1575, 0.25], ["Cl", "4g", 0.2367, 0.1148, 0.0101], ["Cl", "4g", 0.2604, 0.382, 0.4928]], "relaxed_in": "r²SCAN+rVV10", "before_relaxation": {"source": "a calculated one from the Alexandria database", "space_group": "P2/c", "cell": {"a": 7.026, "b": 7.807, "c": 7.078, "beta": 111.28}, "sites": [["Pu", "2e", 0, 0.1381, 0.25], ["Cl", "4g", 0.2146, 0.1083, 0.0045], ["Cl", "4g", 0.239, 0.356, 0.4622]]}}, "values": {"formation_energy_eV_per_atom": -2.072, "energy_above_hull_meV_per_atom": 79, "cohesive_energy_eV_per_atom": 3.86, "band_gap_eV": 0.94, "gap_is_direct": false, "least_direct_gap_eV": 0.99, "density_g_per_cm3": 4.29, "volume_Å3_per_atom": 29.86, "magnetic_order": "ferromagnetic", "kind_of_order_is_decided_in_this_method": false, "net_moment_μB_per_formula_unit": 4.0, "formation_energy_with_spin_orbit_eV_per_atom": -2.1, "band_gap_with_spin_orbit_eV": 1.0, "dimensions_of_bonding": 1, "is_polar": false, "nearest_neighbours_Å": {"Pu–Cl": 2.47}, "neighbours": {"Pu": "6 Cl (2 at 2.47, 2 at 2.67 and 2 at 2.71 Å) [PuCl₆ octahedron, angles 79 to 98°]", "Cl1": "2 Pu at 2.67 and 2.71 Å (101° apart)", "Cl2": "1 Pu at 2.47 Å"}, "lowest_mixture_of_other_formulas": [{"formula": "PuCl3", "space_group": "P6_3/m", "share_of_atoms": 0.8, "formation_energy_eV_per_atom": -2.514, "structure_is_from": "the Materials Project"}, {"formula": "Cl2", "space_group": "Cmce", "share_of_atoms": 0.2, "formation_energy_eV_per_atom": -0.207, "structure_is_from": "the Materials Project"}], "energy_above_that_mixture_meV_per_atom": -20}, "notes_on_the_results": {"notes": ["Another state ties with parallel spins, which are shown by convention.", "Through its 6 Cl, Pu shares edges with 2 Pu.", "The strongest bonds, judged by their lengths, form chains, and the shortest contact between those is Cl–Cl at 3.50 Å.", "The formation energy is relative to distorted δ-Pu (not its usual form, antiferromagnetic in r²SCAN+rVV10, unlike the real metal) and Cl₂ molecules.", "The crystal lies 79 meV per atom above another structure of this formula, one built by analogy with a form of ThCl₄, in space group C2/c. That structure has a formation energy of −2.151 eV per atom and 24.7 Å³ per atom, and is listed with 10 atoms in its primitive cell. On its own mesh of k-points, that structure's gap is 0.9 eV in r²SCAN+rVV10 (a full calculation may find another magnetic order, and a gap that differs by about 1 eV).", "The magnetic order is undecided, since the lowest states are too close to rank with confidence.", "The gap depends on the order: in r²SCAN+rVV10 and on the same k-points, another state, with opposed spins and no net moment, has a gap that is 0.05 eV wider.", "The band gap is indirect, from Γ to the zone-boundary point k = (0.5, 0, 0). Both edges of the gap belong to the majority spin. The least direct gap within one spin lies at Γ. r²SCAN puts the filled 5f levels of plutonium too high and the empty ones too low, so the real gap may be much wider than r²SCAN's, as it was by 1.5 to 2 eV in our tests of three dioxides. Here k is in the reciprocal axes of the conventional cell."]}, "run_times": {"relaxation_and_ground_state": ["The learned potential PET-OMat, first guess at the structure, which DFT may not use (10 atoms): 12 s on 4 vCPUs (AMD EPYC).", "r²SCAN+rVV10 single point, 11 runs (10 atoms, spin-polarised): from 1.7 min to 3.1 min (both of those: 48 k-points, light settings) on 4 vCPUs (Intel Xeon), summing to 24 min.", "r²SCAN+rVV10 single point, 16 runs (spin-polarised): from 17 s (10 atoms, 56 k-points, light settings) to 2.3 min (20 atoms, 24 k-points, light settings) on 16 vCPUs (Intel Xeon), summing to 16 min.", "r²SCAN+rVV10 relaxation, 5 runs (spin-polarised): from 50 s (10 atoms, 60 k-points, 2 steps) to 5.5 min (10 atoms, 36 k-points, 15 steps) on 16 vCPUs (Intel Xeon), summing to 11 min.", "r²SCAN+rVV10 single point with band energies, 3 runs (10 atoms, spin-polarised): from 44 s (48 k-points, bands at 17 k-points) to 95 s (144 k-points, bands at 162 k-points) on 16 vCPUs (Intel Xeon), summing to 3.6 min.", "r²SCAN+rVV10+SOC single point with band energies (10 atoms, 48 k-points, bands at 17 k-points): 6.1 min on 16 vCPUs (Intel Xeon).", "Together these used 12 vCPU-hours."]}}